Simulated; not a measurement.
{"formula": "YGaS3", "space_group": "Ama2", "property": "point defect", "of": {"defect": "Ga on S's site", "site": ["S", "4b", 0.25, 0.0713, 0.7063]}, "method": {"name": "r²SCAN+rVV10 supercell at one k-point, searched from several starting structures in PBEsol, corrected for its size, and set against HSE06's band edges", "program": "VASP 6.6.1, with our DFT code for the band edges and the permittivity, and pydefect 0.10.1 for the correction"}, "notes": ["Charges from +3 to −3 were calculated, in a supercell of 50 atoms whose images lie 10.0 Å apart. There, at one mean-value k-point, away from Γ, VASP relaxed 24 defect structures with PBEsol, and then, with r²SCAN+rVV10, the best at each charge that the defect held. A relaxation stops, often at its first step in the second functional, once it is predicted to gain under 4 meV more in the first or 8 meV in the second, and that gain is counted. One that runs out of steps may have up to 50 meV left. The size correction (after Kumagai and Oba) uses a static permittivity of 5.8 to 11.4 by axis. Of three sites it is on the one that is lowest at a charge of −3, by 1.68 and 2.29 eV in PBEsol. Its other charges were started only there, and on another site its levels may differ.", "The remaining notes are on the crystal's structure and ground state.", "The gap in r²SCAN+rVV10 is typically 20 to 30% too narrow, by our tests."], "caution": "Some of these results are doubtful; see the notes after them.", "structure": {"cell": {"a": 3.861, "b": 20.722, "c": 6.328}, "sites": [["Y", "4b", 0.25, 0.1698, 0], ["Ga", "4b", 0.25, 0.3834, 0.0646], ["S", "4b", 0.25, 0.0713, 0.7063], ["S", "4b", 0.25, 0.2822, 0.2301], ["S", "4b", 0.25, 0.39, 0.7133]], "relaxed_in": "r²SCAN+rVV10", "starting_structure": "a calculated one from the Alexandria database"}, "values": {"host_band_gap_eV": 2.85, "stable_charges": null, "transition_levels": [{"charges": "+3/+1", "above_valence_band_eV": 1.24, "below_conduction_band_eV": 1.61}, {"charges": "+1/0", "above_valence_band_eV": null, "below_conduction_band_eV": null}, {"charges": "0/-1", "above_valence_band_eV": null, "below_conduction_band_eV": null}, {"charges": "-1/-2", "above_valence_band_eV": 2.5, "below_conduction_band_eV": 0.34}], "formation_energy_with_fermi_level_at_valence_band_top_eV": {"+3": -1.59, "+2": 0.0, "+1": 0.89, "0": null, "-1": 5.05, "-2": 7.55, "-3": 10.66}, "formation_energy_with_fermi_level_in_mid_gap_eV": null, "growth_for_these_energies": {"favours_the_defect": "most", "chemical_potentials_from_elements_at_0_K_eV": {"Ga": -0.57, "S": -0.98}, "in_equilibrium_with": ["the phases into which the crystal would decompose, in its place", "solid Ga₂S₃ from the Materials Project", "solid GaS from the Materials Project"]}, "opposite_growth": {"chemical_potentials_from_elements_at_0_K_eV": {"Ga": -2.01, "S": -0.02}, "in_equilibrium_with": ["the phases into which the crystal would decompose, in its place", "solid Ga₂S₃ from the Materials Project", "solid Y₃GaS₆ from the Materials Project", "solid YS₂ (structure by analogy)"], "adds_to_formation_energy_eV": 2.4}, "unpaired_electrons": {"+3": 0, "+1": 0, "0": 1, "-1": 0, "-2": 1}, "capture_of_a_carrier": {"charge_before": 2, "captures": "hole", "zero_phonon_line_eV": 1.59, "relaxation_energy_eV": 1.49, "mean_phonon_energy_meV": null, "huang_rhys_factor": null, "classical_barrier_to_nonradiative_capture_eV": null, "emission_peak_if_radiative_eV": null, "emission_width_at_300_K_eV": null}}, "ground_state": {"method": "r²SCAN+rVV10", "program": "our DFT code", "energy_above_hull_meV_per_atom": 63, "magnetic_order": "none"}, "notes_on_the_results": {"notes": ["Aligned by the mean electrostatic potential, HSE06's valence-band top lies 0.38 eV below r²SCAN+rVV10's, and its conduction-band bottom 0.24 eV above r²SCAN+rVV10's, whose gap is 2.22 eV with the supercell's settings. Unless it is said below, a deep level stays put while those edges move, so its depth changes by that edge's shift.", "The level (+3/+1) takes more than one electron at once (negative U), and there the charge +2 lies 0.35 eV higher.", "At a charge of −2, with one unpaired electron and 40% of the atoms' spin on one Ga, it has 3 Ga at 2.40 to 2.45 Å and 1 Y at 3.00 Å, where S had 2 Ga at 2.33 Å and 1 Y at 2.76 Å, and lies 0.4 Å off the site, and one Ga atom has moved 1.3 Å towards the defect's site. At a charge of −1, it has 2 S at 2.84 to 2.95 Å, 2 Ga at 2.86 to 2.91 Å and 1 Y at 2.98 Å, where S had 2 Ga at 2.33 Å and 1 Y at 2.76 Å, and lies 1.2 Å off the site. At a charge of +1, it has 2 Ga at 2.45 to 2.56 Å and 1 S at 2.51 Å, where S had 2 Ga at 2.33 Å and 1 Y at 2.76 Å (of which 1 Y is now 3.76 Å away), and lies 0.8 Å off the site. At a charge of +3, it has 4 S at 2.69 to 3.22 Å, where S had 2 Ga at 2.33 Å and 1 Y at 2.76 Å (of which 1 Y is now 3.73 Å away and 2 Ga are now 4.66 to 4.77 Å away), and lies 2.3 Å off the site, and 2 Ga atoms have moved 0.7 Å away from the defect's site. At a charge of 0 the defect has the localised electron. 34% of its orbital is on one Ga, with 22% in all on two more Ga nearby. The first Ga's bond to S, of 2.51 Å, lengthens by 0.26 Å.", "At a charge of −3 it or the atoms near it can rearrange, but the best such structure that was found misses being stable by 0.26 eV where it comes nearest: it has 3 Ga at 2.42 to 2.53 Å and 1 Y at 2.85 Å, where S had 2 Ga at 2.33 Å and 1 Y at 2.76 Å, and lies 0.6 Å off the site, and one Ga atom has moved 1.4 Å towards the defect's site.", "These energies put the crystal 63 meV per atom above its competing phases of other formulas, so it is taken as level with them, which narrows the chemical potentials' range or fixes them.", "At a charge of +2 the defect can capture a hole from the valence-band top, which frees 1.59 eV. The atoms then rearrange, by 21.3 amu^½ Å in mass-weighted distance, and give 1.49 eV to phonons, so the emission peaks at 0.11 eV. Of that relaxation, 0.15 eV is the correction for the cell's size, mostly for the ions' polarisation beyond it. The motion and its forces are only those within the cell. An atom moves by 1.5 Å or more, so that distance is too long if a like site lies nearer. By the forces that set off that motion, the phonons' mean energy is 17 meV, and so the Huang–Rhys factor is 90. That makes the band 0.37 eV wide at half its height in the cold, and 0.66 eV at 300 K. The two states' parabolas cross 0.00 eV up, which is the classical barrier to capture without light. Any error in HSE06's gap passes into these energies. This capture is at the level (+3/+2), 1.59 eV above the valence-band top and 1.25 eV below the conduction-band bottom. That isn't among the levels above, since the state at a charge of +2 misses being stable by 0.35 eV where it comes nearest. In that state, with one unpaired electron and 54% of the atoms' spin on three Ga, it has 1 S at 2.52 Å and 2 Ga at 2.65 to 2.97 Å, where S had 2 Ga at 2.33 Å and 1 Y at 2.76 Å (of which 1 Y is now 3.91 Å away), and lies 1.0 Å off the site. One pair of parabolas doesn't describe so long a move, so the phonons' energy, the Huang–Rhys factor and the barrier can't be trusted. By these energies so much of what the capture frees goes to phonons that it would hardly give light, so its peak and width are only for information. In our tests in GaN, this method's emission peaks were 0.15 to 0.9 eV too low.", "At a charge of 0 the electron is loosely trapped. In our tests such ones came out up to 1.1 eV deeper than in HSE06, so that charge's energy and levels aren't settled. That charge may be the lowest in mid-gap, so the energy there isn't settled.", "These numbers aren't settled, and are only for information. The charges that came out stable are +3, +1, 0, −1 and −2. With the Fermi level at the valence-band top, the formation energy came out at 2.87 eV at a charge of 0. A localised carrier's energy is from an orbital of the distorted cell without it, and moves with its band edge from r²SCAN to HSE06. Counted from the valence-band top, the runs put the level (+1/0) at 1.98 eV and the level (0/−1) at 2.18 eV. In mid-gap the formation energy came out at 2.31 eV.", "With the Fermi level less than 0.53 eV above the valence-band top its energy is below zero, so it would form until it had pushed the Fermi level back. No growth is in equilibrium with so unstable a crystal. Its own atoms' chemical potentials are on average 0.06 eV higher than those that are used, and one element's may be many times that, which would shift the formation energies, but not the levels.", "The size correction reaches 1.5 eV, so the energy at a charge of +3 is less sure. No charge more positive than +3 was calculated, though it may reach one, so a level may be missing, and the formation energy too high. At a charge of +3 it has moved so far that it is really an interstitial beside a vacancy. Only the nearest neighbours are listed, so longer bonds may be left out. HSE06 often makes so wide a gap too narrow, by a few tenths of an eV or, in the widest, by over 2 eV, so levels may lie further from one edge or both than is given, and one just inside the true gap may be missed. The edges' error also passes into the formation energies of charged states, and of those with a shallow or localised carrier."], "on_the_method": {"known_error": "This sort of defect wasn't checked systematically, but donors' levels deeper than 0.1 eV were 0.4 eV from measured ones on average, and anion vacancies' 0.6 eV; formation energies were 0.5 eV off for Schottky and Frenkel pairs, nearly all in halides, and a like calculation of neutral oxygen vacancies was 0.8 eV off."}}, "run_times": {"this_property": ["Our DFT code, r²SCAN single point, 2 runs (10 atoms): 8 s (36 k-points) and 15 s (144 k-points) on 4 vCPUs (AMD EPYC).", "Our DFT code, r²SCAN single point with band energies, 2 runs (10 atoms, 36 k-points): 12 s (bands at 9 k-points) and 25 s (bands at 61 k-points) on 4 vCPUs (AMD EPYC).", "Our DFT code, HSE06 single point with band energies (10 atoms, 36 k-points, bands at 1 k-point): 29 s on 16 vCPUs (AMD EPYC).", "Our DFT code, r²SCAN single point with band energies (10 atoms, 72 k-points, bands at 4 k-points): 17 s on 4 vCPUs (Intel Xeon).", "Our DFT code, r²SCAN DFPT Γ-point phonons, permittivity and Born charges with their ground state (10 atoms, 60 k-points, further k-points of its own for the field's response): 22 s on 16 vCPUs (AMD EPYC).", "pydefect, finite-size charge corrections, 32 runs: 2 to 3 s each on 4 vCPUs (AMD EPYC), summing to 72 s.", "Its runs, timed or not, include those on the perfect crystal, and any on an element, but not those behind its hull of competing phases."]}}